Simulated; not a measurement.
{"formula": "CdO2", "space_group": "Pa-3", "property": "large polarons", "method": {"name": "r²SCAN, by Fröhlich's model and Feynman's solution of it, from the band masses, the Born charges and the vibrations at Γ", "program": "dft", "known_error": "In our tests on six simple semiconductors and halides, the electrons' coupling lay within 20% of the value that follows from measurements in five (listed by Devreese, arXiv:cond-mat/0004497) and was half of it in CuCl (whose measured phonon we took from memory), and holes, edges of d or f bands and compounds of Pb, Bi or Po weren't tested."}, "notes": ["Masses are in electron masses, at the polar phonons' energy from each band edge, and α is the Fröhlich coupling. The model leaves out short-range forces, which can trap a carrier whatever its α.", "Here k is in the reciprocal vectors of the cell that is given.", "The remaining notes are on the crystal's structure and ground state.", "The gap of an oxide of Zn, Cd, In or tetravalent Sn in r²SCAN is often half the real one."], "values": {"electron_frohlich_coupling": 4.78, "electron_polaron_binding_meV": 223, "electron_polaron_mass_m_e": null, "hole_frohlich_coupling": 3.08, "hole_polaron_binding_meV": 140, "hole_polaron_mass_m_e": null, "mean_longitudinal_polar_phonon_meV": 43}, "structure": {"cell": {"a": 5.314}, "sites": [["Cd", "4a", 0, 0, 0], ["O", "8c", 0.4193, 0.4193, 0.4193]], "relaxed_in": "r²SCAN", "starting_structure": "a calculated one from the Materials Project"}, "ground_state": {"method": "r²SCAN", "program": "dft", "energy_above_hull_meV_per_atom": 177, "magnetic_order": "none"}, "notes_on_the_results": {"notes": ["ε∞ is 3.90 and ε₀ is 9.21, and 1/ε∞ − 1/ε₀, as a mean over directions, is 0.148. The longitudinal polar modes that screen most lie between 32 and 50 meV.", "Electrons, at a point near k = (0.14, 0.14, 0.03): the conductivity mass is 2.6, and α uses ⟨√m⟩² = 3.3. Summed over the polar modes, α is 4.78, and with a mean phonon of 43 meV the length √(ħ/2mω) is 5.2 Å. The polaron is bound by 223 meV, and its mass is 11. With the band's anisotropy, the coupling adds to the polaron's mass, to first order, as α = 5.81 would in a round band. By direction and band, the masses run from about 1.1 to 5.9 or more, so one mass stands for them only roughly. The polaron's mass counts as no value, since at so strong a coupling it rises steeply with any error in α, and the carrier may trap itself.", "Holes, at Γ: the conductivity mass is 1.2, and α uses ⟨√m⟩² = 1.3, over 2 bands. Summed over the polar modes, α is 3.08, and with a mean phonon of 43 meV the length √(ħ/2mω) is 8.1 Å. The polaron is bound by 140 meV, and its mass is 2.4. The bands' mixing, which is left out, would make the polaron heavier. By direction and band, the masses run from about 0.59 to 5.0 or more, so one mass stands for them only roughly. The band is no ellipsoid, and by a rough estimate its warping could change the polaron's mass by over a fifth. So the polaron's mass counts as no value.", "Each band within 0.12 eV of an edge is calculated out to 0.4 Å⁻¹ from it, and interpolated smoothly between the calculated directions. The conductivity mass is from the carriers' mean squared speed in those bands, by Boltzmann's weights. Their kT is set to two fifths of the phonons' energy, so that a parabolic band's current would be carried at that energy.", "For the coupling and the range of masses, a band is taken as a parabola in each direction, which understates α and the polaron's mass where it flattens further out. Where it doesn't reach the phonons' energy, the parabola is fitted where it comes nearest to that, and is rough. In the coupling, a split-off band counts by its Boltzmann factor at 300 K, or is left out if it's over 0.04 eV away and flat in some direction. A polaron's mass is the conductivity mass times the factor that Feynman's whole solution gives for the ellipsoid that best fits its band."]}, "run_times": {"this_property": ["r²SCAN DFPT Γ-point phonons, permittivity and Born charges with their ground state (12 atoms, 5×5×5 k-mesh, further k-points of its own for the field's response): 95 s on 4 vCPUs (Intel Xeon 6975P-C).", "r²SCAN single point with band energies, 3 runs (12 atoms, 54 k-points): from 6 s (bands at 1 k-point) to 25 s (bands at 393 k-points) on 4 vCPUs (Intel Xeon), summing to 48 s.", "Together these used 9.5 vCPU-minutes."]}}